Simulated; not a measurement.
{"formula": "Na3Fe(BO3)(PO4)", "space_group": "P2_1/m", "property": "Bader charges", "method": {"name": "r²SCAN+U (U = 2.5 eV on Fe), with Bader's analysis of the density", "program": "our DFT code", "known_error": "In our tests on over 100 crystals, our DFT code's and VASP's mean charges of an element differed by 0.01 e in the median, and by about 0.3 e at most, in perchlorates, where our DFT code's match a calculation with all the electrons."}, "notes": ["Sites are numbered by element in the order of the structure's list, and are given only where an element's atoms differ by 0.05 e or more.", "A Bader charge is not an oxidation state: in a salt it's usually smaller, and in an alloy it also counts how the atoms share the space.", "Our own script averages the atoms' charges, and gives any maximum of the density on a bond between two like atoms of a non-metal or metalloid to those atoms.", "The remaining notes are on the crystal's structure and ground state.", "In our tests on oxides, the gap in r²SCAN with a U missed measured ones by 0.5 eV on average, and was about as often too wide as too narrow.", "r²SCAN+U can choose the wrong magnetic order, or give one to a crystal that really has none."], "values": {"mean_charges_e": {"Na": 0.89, "Fe": 1.97, "B": 2.39, "P": 3.88, "O": -1.56}, "charges_of_unlike_sites_e": {"O1": -1.56, "O2": -1.5, "O3": -1.55, "O4": -1.64, "O5": -1.53, "O6": -1.56}, "mean_basin_volumes_Å3": {"Na": 8.6, "Fe": 7.9, "B": 1.8, "P": 2.8, "O": 16.2}}, "structure": {"cell": {"a": 5.2, "b": 6.588, "c": 8.838, "beta": 91.1}, "sites": [["Na", "2e", 0.2417, 0.25, 0.0736], ["Na", "4f", 0.2481, 0.5017, 0.7475], ["Fe", "2e", 0.7754, 0.25, 0.6622], ["B", "2e", 0.7308, 0.25, 0.9348], ["P", "2e", 0.2835, 0.25, 0.4228], ["O", "2e", 0.1318, 0.25, 0.5698], ["O", "2e", 0.5273, 0.25, 0.8282], ["O", "2e", 0.5756, 0.25, 0.4628], ["O", "2e", 0.6987, 0.25, 0.0844], ["O", "2e", 0.9679, 0.25, 0.8641], ["O", "4f", 0.217, 0.0634, 0.3248]], "relaxed_in": "r²SCAN+U (U = 2.5 eV on Fe)", "starting_structure": "a calculated one from the Materials Project"}, "ground_state": {"method": "r²SCAN+U", "program": "our DFT code", "energy_above_hull_meV_per_atom": 26, "magnetic_order": "antiferromagnetic"}, "run_times": {"this_property": ["Our DFT code, r²SCAN+U single point with Bader charges (52 atoms, 60 k-points, spin-polarised): 1.8 min on 16 vCPUs (Intel Xeon)."]}}